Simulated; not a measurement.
{"property": "formation energy and charge levels of a defect in a 2D semiconductor or insulator", "host": "monolayer MoS₂ (2H) under 4% biaxial tension", "formula": "MoS2", "defect": "an adatom of Bi", "symbol": "Bi_ad", "series": ["Adatoms on monolayer MoS₂ under 4% biaxial tension, with what is put in changing", "Bi_ad in monolayer MoS₂, with the biaxial strain changing"], "method": "Plane-wave PAW DFT in our DFT code, on a free-standing monolayer that repeats only in its plane, with no symmetry and no vibrations. r²SCAN+rVV10 made 83 rough relaxations in a cell of 48 sites at one k-point, from different sites, remade bonds, random moves and net spins, and from the lowest neutral shapes among 120 relaxations in a learned potential. The search had no starts from the learned potential PET-MAD. In 3,051 other cases its starts gave a neutral form over 0.1 eV (4% of a typical gap) below the other first starts' in 1.0%, and such a form of another defect in 2.4%. That test covered only neutral states. r²SCAN+rVV10 relaxed the lowest few at each charge in the main cell of 108 sites at Γ, and HSE06, which has no dispersion here, relaxed the lowest few of those, and each charge's shape at the next. r²SCAN+rVV10 also tried HSE06's lowest. rev-vdW-DF2 relaxed only r²SCAN+rVV10's lowest, or failing that HSE06's. Each of these three functionals has its own lattice, which is strained and held. Forces were brought under 0.025 eV/Å. The charges from −2 to +2 were tried. The screened hybrid is a single point on HSE06's structure. It is r²SCAN with a share of exact exchange that follows the sheet's calculated screening, from 5% at short range to 100% at long range. Spin–orbit coupling is only in the values that name it, which are single points with any moment along the normal. Each listed charge's lowest state in the main cell was tested by our DFT code's search for lower electronic states. A charged cell is corrected to a lone defect by our own form of the dielectric-slab correction (after Komsa and others, Phys. Rev. X 4, 031044), with r²SCAN+rVV10's static polarisabilities and the far atoms' potentials.", "lab_check_and_known_error": "This kind missed its lab check for levels, sites and ionisation energies, and passed it for the type of doping. The levels were measured by tunnelling in Mo and W dichalcogenides on substrates, while these sheets are free, and are themselves uncertain by 0.1 to 0.35 eV. With spin–orbit shifts added, HSE06's one-electron levels missed 21 measured depths by 0.30 eV on average (14% of the gap, against a mark of 10%), mostly by being shallower, and ordered 87% of clearly different pairs rightly. Its charge transition levels missed 12 by 0.29 eV (15%), the screened hybrid's by 0.27 (14%), and both ordered only 55% rightly. HSE06 had the measured type of doping in 24 of 26 cases, and the site, shape or spin in 10 of 14, some of them measured on thicker crystals, and two hosts' ionisation energies missed by 3% on average. Before doubtful measurements were set aside those were 25 of 29, 10 of 15 and, for three hosts, 6%. No formation energy was checked against a measurement. In r²SCAN+rVV10, and mostly in Mo and W dichalcogenides, a cell about twice as large moved formation energies and levels by 0.02 eV on average (under 1% of the mean energy or gap), though a shallow carrier's can move by 0.2. In that functional VASP repeated 49 formation energies to 0.02 eV on average (0.7% of their mean size), and 99 levels to under 0.01 eV (0.3% of the gap). In 59 cases from across this kind, a search with three times the starts found an HSE06 state that was over 0.1 eV lower (4% of a typical gap) at 10 of 195 charges, by up to 0.85 eV, though at none in a Mo or W dichalcogenide.", "definitions": "A defect counts as named while its guests stay near their sites and no other atom leaves its own by most of a bond. Other defects of the same atoms, such as swaps, weren't searched in full. Charge transition levels are thermodynamic, between the lowest shapes and spins found at each charge, and include the weakly screened energy of charging a sheet in vacuum. Of the band gaps, only the screened hybrid's and G₀W₀'s have that energy too, so a level just beyond another method's edge (a negative depth) can be inside a free sheet's gap. The screened hybrid's depths can be a few tenths of an eV too large, as its gap is mostly wider than G₀W₀'s and lacks spin–orbit coupling. A substrate or a dielectric would narrow the gap, and make donors and acceptors shallower. A carrier spreads over the cell if its mean weight on the outer half of the atoms is over 60% of that on all. A charge that is only such a carrier isn't counted, and a method that doesn't hold a charge has no value for its levels. A defect that is positive at mid-gap acts as a donor, and one that is negative as an acceptor, while a neutral one may still be a deep trap. There two charges are given where a level lies within 0.1 eV, and a neutral defect's spread carrier counts as given up. The screening length is 2π times the in-plane polarisability. One-electron levels are Kohn–Sham eigenvalues above that method's valence band, aligned by the far atoms with no charge correction. They're among the ten bands on either side of the last filled one, less those that spread over the cell. Without spin or spin–orbit coupling each holds two electrons. HSE06's solid reservoirs have r²SCAN+rVV10's cells, which are scaled to its own minimum unless they hold layers, chains or molecules. In a limit that is rich in one of the host's elements, the monolayer sets the other's, and no further compound is considered. A method in which the monolayer is unstable against its elements has no such limits. Heights count from the bent sheet, and nearest atoms are in Å from the defect's middle, with z along the normal. Moments are Hirshfeld's. A small v is a vacancy.", "notes": ["Bi_ad(+1) ended with other moments in r²SCAN+rVV10 with spin–orbit coupling than it started with.", "Bi_ad(0) has another spin within 0.05 eV in HSE06, so its spin is undecided.", "Bi_ad(0) ended with other moments in r²SCAN+rVV10 with spin–orbit coupling than it started with.", "At the charge +2, HSE06 didn't hold a further hole at the defect.", "At the charge -1, r²SCAN+rVV10 didn't hold a further electron at the defect.", "At the charge -2, r²SCAN+rVV10 didn't hold a further electron at the defect."], "host_values": {"lattice_constants_Å": {"HSE06": [3.276], "r²SCAN+rVV10": [3.299], "rev-vdW-DF2": [3.297]}, "bonds_in_HSE06_Å": {"Mo–S": [2.42]}, "band_gap_eV": {"HSE06": 1.29, "screened hybrid": 1.76, "r²SCAN+rVV10": 0.88, "rev-vdW-DF2": 0.9, "r²SCAN+rVV10 with spin–orbit coupling": 0.88}, "valence_band_from_the_vacuum_eV": {"HSE06": -6.16, "screened hybrid": -6.36, "r²SCAN+rVV10": -5.9, "rev-vdW-DF2": -5.94, "r²SCAN+rVV10 with spin–orbit coupling": -5.9}, "static_screening_length_in_r²SCAN+rVV10_Å": 46.4, "formation_energy_eV_per_formula_unit": {"HSE06": -2.77, "r²SCAN+rVV10": -2.63, "rev-vdW-DF2": -2.54}}, "formation_energy_when_neutral_eV": {"caution": "Some of these results are doubtful; see the notes after them.", "from solid Bi (R-3m)": {"HSE06": 2.35, "r²SCAN+rVV10": 2.26, "rev-vdW-DF2": 2.28}, "notes_on_the_results": {"caution": ["A carrier spreads over the cell, so this value depends on the cell's size. In r²SCAN+rVV10 it moves by +0.12 eV from Γ to the zone's boundary."]}}, "energy_released_as_the_free_neutral_atom_joins_the_sheet_eV": {"HSE06": -0.05, "r²SCAN+rVV10": 0.28, "rev-vdW-DF2": 0.5}, "charge_with_the_Fermi_level_at_mid_gap": {"HSE06": "+1", "screened hybrid": "+1", "r²SCAN+rVV10": "+1", "rev-vdW-DF2": "+1 or 0"}, "charges_stable_within_the_gap": {"HSE06": [1, 0], "screened hybrid": [1, 0]}, "charge_transition_levels": [{"transition": "(+1/0)", "caution": "Some of these results are doubtful; see the notes after them.", "from_the_vacuum_eV": {"HSE06": -5.35, "screened hybrid": -5.31, "r²SCAN+rVV10": -5.42, "rev-vdW-DF2": -5.58, "r²SCAN+rVV10 with spin–orbit coupling": -5.55}, "above_the_valence_band_eV": {"HSE06": 0.81, "screened hybrid": 1.05, "r²SCAN+rVV10": 0.48, "rev-vdW-DF2": 0.36, "r²SCAN+rVV10 with spin–orbit coupling": 0.35}, "below_the_conduction_band_eV": {"HSE06": 0.48, "screened hybrid": 0.71, "r²SCAN+rVV10": 0.4, "rev-vdW-DF2": 0.54, "r²SCAN+rVV10 with spin–orbit coupling": 0.53}, "notes_on_the_results": {"caution": ["A carrier spreads over the cell, so this is a shallow, band-like level whose depth is mostly set by the cell's size, above all in the screened hybrid. In r²SCAN+rVV10 it moves by +0.12 eV from Γ to the zone's boundary."]}}], "agreement_of_the_methods": "HSE06, r²SCAN+rVV10 and rev-vdW-DF2 agree on the sign of the formation energy from the elements, and span 0.09 eV, or 4% of the largest. HSE06, screened hybrid, r²SCAN+rVV10 and rev-vdW-DF2 agree on its charge at mid-gap, though a level lies close to there. From the vacuum, the 4 functionals' (+1/0) levels span 0.27 eV, or 21% of HSE06's gap.", "states": [{"charge": 1, "method": "HSE06", "net_spin_μB": 2, "structure": "One Bi lies 2.54 Å beyond the sheet's outer plane of atoms, in line with a site of S along the normal, with 1 S at 2.59 Å.", "largest_moments_μB": ["Bi 1.78"], "Bader_charges_e": ["Bi +0.67"], "one_electron_levels_in_the_gap_eV": {"HSE06": [], "r²SCAN+rVV10 with spin–orbit coupling": ["0.49 (×2): empty"]}, "charge_correction_eV": 0.92, "nearest_atoms": ["Bi 0.00 0.00 4.06", "S 0.00 0.00 1.47", "S 1.65 -2.85 1.52", "S 3.30 0.00 1.52", "S -1.65 -2.85 1.52", "S 1.65 2.86 1.52", "S -3.30 0.00 1.52", "S -1.65 2.86 1.52"]}, {"charge": 0, "method": "HSE06", "net_spin_μB": 1, "structure": "One Bi lies 2.50 Å beyond the sheet's outer plane of atoms, in line with a site of S along the normal, with 1 S at 2.56 Å.", "largest_moments_μB": ["Bi 1.67", "Mo -0.21", "Mo -0.21", "Mo 0.13", "Mo 0.13", "Mo -0.07", "Mo -0.07"], "Bader_charges_e": ["Bi +0.55"], "electrons_spread_over_the_cell": 1, "one_electron_levels_in_the_gap_eV": {"HSE06": ["1.22: down, empty, 50% on Bi, 32% on Mo, 18% on S"], "r²SCAN+rVV10 with spin–orbit coupling": ["0.09: filled", "0.79: filled"]}, "nearest_atoms": ["Bi 0.00 0.00 4.01", "S 0.01 -0.02 1.45", "S -1.64 2.84 1.51", "S 1.66 2.83 1.51", "S -3.29 -0.02 1.51", "S 3.30 -0.02 1.51", "S -1.64 -2.87 1.51", "S 1.65 -2.87 1.51"], "next_states_found": [{"higher_by_eV": {"HSE06": 0.0}, "net_spin_μB": 3, "structure": "One Bi lies 2.49 Å beyond the sheet's outer plane of atoms, in line with a site of S along the normal, with 1 S at 2.56 Å."}]}], "run_times": ["r²SCAN+rVV10 single point in our DFT code (48 atoms): 20 s on 4 vCPUs (AMD EPYC).", "r²SCAN+rVV10 rough relaxations of the search, up to eight in turn, in our DFT code, 15 runs (49 atoms): 87 to 10,917 s each on 4 vCPUs (AMD EPYC 9755).", "relaxations with a learned potential, and not DFT (49 atoms): 3 s on one shared H100.", "r²SCAN+rVV10 single point in our DFT code, 4 runs (108 to 109 atoms): 23 to 342 s each on 16 vCPUs (AMD EPYC, AMD EPYC 9755).", "r²SCAN+rVV10 relaxation in our DFT code, 8 runs (109 atoms): 129 to 551 s each on 16 vCPUs (AMD EPYC 9755, Intel Xeon 6975P-C).", "HSE06 single point in our DFT code (108 atoms): 11 s on one H200.", "HSE06 relaxation in our DFT code, 4 runs (109 atoms): 15 to 21 s each on one H100.", "HSE06 search for a lower electronic state in our DFT code, 2 runs (109 atoms): 29 to 61 s each on one H100.", "r²SCAN+rVV10 search for a lower electronic state in our DFT code, 2 runs (109 atoms): 336 to 382 s each on 16 vCPUs (AMD EPYC 9755).", "screened hybrid single point in our DFT code (108 atoms): 22 s on one H200.", "screened hybrid single point with a search for a lower electronic state in our DFT code, 2 runs (109 atoms): 66 to 122 s each on one H100.", "rev-vdW-DF2 single point in our DFT code (108 atoms): 31 s on 16 vCPUs (AMD EPYC).", "rev-vdW-DF2 relaxation with a search for a lower electronic state in our DFT code, 2 runs (109 atoms): 255 to 398 s each on 16 vCPUs (AMD EPYC 9755).", "r²SCAN+rVV10 spin–orbit single point in our DFT code (108 atoms): 16 s on one H200.", "r²SCAN+rVV10 spin–orbit single point with a search for a lower electronic state in our DFT code, 2 runs (109 atoms): 73 to 115 s each on one H100."]}